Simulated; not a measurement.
{"formula": "BaSi7N10", "space_group": "Pc", "property": "point defect", "of": {"defect": "interstitial Si"}, "method": {"name": "DD-RSH-CAM supercell at one k-point, with the atoms held where r²SCAN left them after a search in PBEsol, and corrected for its size", "program": "VASP 6.6.1, with our DFT code for the band gap and the permittivities, and pydefect 0.10.1 for the correction", "known_error": "This sort of defect wasn't checked systematically, but donors' levels deeper than 0.1 eV were 0.4 eV from measured ones on average, and anion vacancies' 0.2 eV."}, "notes": ["Charges from +4 to −4 were calculated, in a supercell of 72 atoms whose images lie 9.6 Å apart. There, at one mean-value k-point, away from Γ, VASP relaxed 30 defect structures with PBEsol, and then, with r²SCAN, the best at each charge that the defect held. A relaxation stops, often at its first step in the second functional, once it is predicted to gain under 4 meV more in the first or 8 meV in the second, and that gain is counted. One that runs out of steps may have up to 50 meV left. The size correction (after Kumagai and Oba) uses a static permittivity of 10.6 to 13.8 by axis.", "Each charge's spin was chosen at a k-point that splits degenerate levels, and in PBEsol unless another came close there, so a higher one may be the true one. Only its likeliest places were calculated, so a lower one may have been missed. Only the nearest neighbours are listed, so longer bonds may be left out.", "The remaining notes are on the crystal's structure and ground state.", "The gap in r²SCAN is typically 20 to 30% too narrow, by our tests."], "caution": "Some of these results are doubtful; see the notes after them.", "structure": {"cell": {"a": 6.873, "b": 6.718, "c": 9.626, "beta": 106.22}, "sites": [["Ba", "2a", 0.0003, 0.0947, 0.0009], ["Si", "2a", 0.1103, 0.3759, 0.3648], ["Si", "2a", 0.2932, 0.3655, 0.6798], ["Si", "2a", 0.4202, 0.0269, 0.3442], ["Si", "2a", 0.476, 0.3713, 0.9851], ["Si", "2a", 0.603, 0.0276, 0.6563], ["Si", "2a", 0.6635, 0.3814, 0.2888], ["Si", "2a", 0.8508, 0.3939, 0.5996], ["N", "2a", 0.0718, 0.3885, 0.5407], ["N", "2a", 0.2154, 0.159, 0.3417], ["N", "2a", 0.2559, 0.4156, 0.8487], ["N", "2a", 0.3913, 0.1324, 0.6963], ["N", "2a", 0.4616, 0.4629, 0.1487], ["N", "2a", 0.5137, 0.1171, 0.0003], ["N", "2a", 0.6379, 0.1307, 0.307], ["N", "2a", 0.6744, 0.4996, 0.9486], ["N", "2a", 0.8009, 0.1678, 0.6546], ["N", "2a", 0.881, 0.4223, 0.2352]], "relaxed_in": "r²SCAN", "starting_structure": "a calculated one from the Materials Project"}, "values": {"host_band_gap_eV": 6.31, "stable_charges": null, "transition_levels": [{"charges": "+4/+2", "above_valence_band_eV": null, "below_conduction_band_eV": null}, {"charges": "+2/+1", "above_valence_band_eV": 3.38, "below_conduction_band_eV": 2.93}, {"charges": "+1/0", "above_valence_band_eV": 4.13, "below_conduction_band_eV": 2.18}, {"charges": "0/-2", "above_valence_band_eV": 4.82, "below_conduction_band_eV": 1.49}, {"charges": "-2/-4", "above_valence_band_eV": 4.92, "below_conduction_band_eV": 1.39}]}, "ground_state": {"method": "r²SCAN", "program": "our DFT code", "energy_above_hull_meV_per_atom": 0, "magnetic_order": "none"}, "notes_on_the_results": {"notes": ["VASP then ran DD-RSH-CAM on nine of the defect's structures and on the perfect cell, with the atoms held. Those are the states that were stable in r²SCAN or might become so, and the hybrid hasn't tested any other charge. The valence-band top is the perfect cell's highest level, moved by r²SCAN's step from its k-point to the true top, and the gap of 6.3 eV is DD-RSH-CAM's by our DFT code. DD-RSH-CAM's share of exact exchange falls from 100% at short range to 24% at long range, which is the inverse of the crystal's electronic permittivity, and is half way between at 0.3 Å.", "The study in r²SCAN has these doubts. At a charge of +4, but for the move of the valence-band top to HSE06's, holes are bound hardly more deeply than in the perfect crystal, if at all, and may lie on the host. So that charge isn't counted. Whether a charge more positive than +2 is stable isn't known, since that turns on an energy that this method can't give. The hybrid ran only on its structures, so a level beside a charge of +4 isn't settled here either.", "As the Fermi level rises through the gap, the defect's charge seems to go from +4 to +2, then +1, then 0, then −2, then −4. (+4/+2) isn't settled, and came out 1.37 eV above the valence-band top and 4.94 eV below the conduction-band bottom. It takes more than one electron at once (negative U), and there the charge +3 lies 0.35 eV higher. (+2/+1) lies 3.38 eV above the valence-band top and 2.93 eV below the conduction-band bottom. (+1/0) lies 4.13 eV above the valence-band top and 2.18 eV below the conduction-band bottom. (0/−2) lies 4.82 eV above the valence-band top and 1.49 eV below the conduction-band bottom. It takes more than one electron at once (negative U), and there the charge −1 lies 0.42 eV higher. (−2/−4) lies 4.92 eV above the valence-band top and 1.39 eV below the conduction-band bottom. It takes more than one electron at once (negative U), and there the charge −3 lies 1.16 eV higher.", "Counting from the valence-band top, the study from r²SCAN's energies, in HSE06's gap of 5.3 eV, has (+4/+2) at 0.90 eV; (+2/+1) at 2.67 eV; (+1/0) at 3.45 eV; (0/−2) at 4.10 eV; (−2/−4) at 4.32 eV. That puts (+4/+2) 4.37 eV, (+2/+1) 2.60 eV, (+1/0) 1.82 eV, (0/−2) 1.18 eV and (−2/−4) 0.95 eV below HSE06's conduction-band bottom. Not all of that study's levels are settled.", "At a charge of +2, it has 3 N at 1.82 to 1.95 Å, and one Ba atom has moved 1.0 Å away from it. At a charge of +1, with one unpaired electron and 59% of the atoms' spin on one Si, it has 2 N at 1.86 to 1.93 Å, and one Ba atom has moved 0.8 Å away from it. At a charge of 0, it has 2 N at 1.89 to 2.06 Å, and one Ba atom has moved 0.8 Å away from it. At a charge of +4, it has 3 N at 1.71 to 1.85 Å. At a charge of −2, it has 1 N at 1.70 Å, and one N atom has moved 2.1 Å off its site."]}, "run_times": {"this_property": ["Our DFT code, r²SCAN DFPT permittivity and Born charges with their ground state (36 atoms, 24 k-points, further k-points of its own for the field's response): 26 s on 16 vCPUs (AMD EPYC).", "Our DFT code, RPA@r²SCAN dielectric matrix at one q-point with its ground state (36 atoms, 2 k-points, 1,780 empty bands, 150 eV screening cutoff): 82 s on 16 vCPUs (AMD EPYC).", "Our DFT code, DD-RSH-CAM single point (36 atoms, 12 k-points): 1.9 min on 16 vCPUs (AMD EPYC).", "Our DFT code, DD-RSH-CAM's screened stand-in single point with band energies (36 atoms, 12 k-points, bands at 1 k-point): 2.1 min on 16 vCPUs (AMD EPYC).", "Our DFT code, r²SCAN single point (36 atoms, 24 k-points): 26 s on 4 vCPUs (AMD EPYC).", "Our DFT code, HSE06 single point with band energies (36 atoms, 12 k-points, bands at 1 k-point): 98 s on 16 vCPUs (AMD EPYC).", "Our DFT code, r²SCAN single point with band energies (36 atoms, 48 k-points, bands at 4 k-points): 15 s on 16 vCPUs (AMD EPYC).", "Our DFT code, r²SCAN DFPT Γ-point phonons, permittivity and Born charges with their ground state (36 atoms, 24 k-points, further k-points of its own for the field's response): 1.8 min on 16 vCPUs (AMD EPYC).", "pydefect, finite-size charge corrections, 41 runs: 2 to 4 s each on 4 vCPUs, summing to 1.9 min.", "Its runs, timed or not, include those on the perfect crystal, and the semilocal search for the defect's structures."]}}